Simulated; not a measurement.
{"step": "SiHN(CH3)2* → N(CH3)2* + SiH*", "face": "NbSi₂(10-12)", "about": "Part of a network of reactions for the thermal atomic layer deposition of NbSi2 on itself. The slab was cut from the crystal at rev-vdW-DF2's lattice (a = 4.810, c = 6.607 Å), and is 7.6 Å thick, with its lowest 52% of atoms held and Si outermost. In rev-vdW-DF2 it had the lowest surface energy, by only 1 to 3%, of 24 endings of 6 low-index faces that aren't polar, each in its smallest cell, at chemical potentials midway between those of the film's equilibria with its two neighbouring solids. In rev-vdW-DF2's tests of this slab with Cl, CO and an adatom, a finer k-mesh than the energies' moved an energy of adsorption by up to 0.006 eV (0.5%), a wider cell (where the site was the same) by 0.01 eV (1.0%), and more held layers by 0.03 eV (2.5%), where the percentages are of those energies' mean size.", "method": "Plane-wave PAW DFT in our DFT code. rev-vdW-DF2 made the structures and vibrations, from starts that learned potentials proposed, and r²SCAN+rVV10, optB88-vdW and RPBE are single points on those structures. optB88-vdW is close kin to rev-vdW-DF2, so their agreement shows little, and RPBE has no dispersion, so it binds large fragments too weakly. A star marks what is adsorbed. Each fragment is alone in its cell on a clean face, where a film that grows is crowded and rough. Energies are electronic, with no zero-point energy unless they say so. The slab is Nb27Si60, with its lowest 45 atoms held, in a cell of 1.53 nm² by 25 Å, with a dipole correction. Its k-mesh is 2×2 shifted for structures and 3×3 shifted for energies, which are extrapolated from a Gaussian smearing of 0.2 eV. Each energy had a search for lower electronic states. rev-vdW-DF2's also tested for a magnet, and the other methods have spin only where it found one. Wavenumbers are with the slab held still, so by the reduced mass the stretch of a bond to one of its atoms is too low, by up to about half where that atom is much the lighter. Reactants and products are each at their lowest found, and apart, from runs that aren't among those timed here. Atoms count as bonded within 1.22 times the sum of their covalent radii plus 0.1 Å, and hollows of different stacking aren't told apart.", "search": "The learned potential PET-MAD began 18 scans and 40 guesses with the bonds half made, and refined the lowest, which it also tried at 24 other places. Another learned potential climbed from 32 copies of the lowest tops. DFT tried 3 of the lowest paths, and a lower one may exist. Moves between sites and conformers are taken to be faster than the step. One calculator jumped between all these structures, which is the likely cause of any warning on its trajectory's energy.", "known_errors": ["Against 15 barriers of small molecules on Ru, Rh, Ir and NiAl, derived from measurements (three are those of functionals that match molecular beams, one of them RPBE), the mean absolute error was 0.41 eV (46% of the mean size) in rev-vdW-DF2, 0.50 (55%) in r²SCAN+rVV10, 0.35 (39%) in optB88-vdW and 0.16 (18%) in RPBE. On average rev-vdW-DF2 put the 7 from the gas 0.56 eV (77%) too low, the 5 splittings on the surface 0.29 eV (31%) too low and the 3 recombinations 0.28 eV (22%) too high. In rev-vdW-DF2, 29 differences between them of over 0.2 eV (0.87 on average) were 58% off, and 86% had the right sign. So rev-vdW-DF2 missed our pass mark (0.2 eV and 25%, with differences under 50% off and 85% right in sign). RPBE met it. Trends between faces are barely tested. No measured case had a halogen, a precursor or a large ligand, or was on Mo or a silicide.", "A random 162 steps were searched again on PET-MAD alone, about three times as hard and from another seed. In rev-vdW-DF2 its top was over 0.1 eV lower (about 14% of a typical barrier) in 24, and that much higher in 11. Only 10 of the lower ones were converged saddles that lead to the products, and those were at most 0.5 eV lower.", "As a test of the program alone, VASP made r²SCAN+rVV10 single points on the same structures for 1099 steps of smaller fragments without spin. Its barriers differed from our DFT code's by a mean 0.004 eV (0.6% of their mean size), and by at most 0.03."], "outcome": "The top is a saddle that was converged on DFT's forces, with a negative curvature along its mode. DFT relaxations from its two sides gave the structures before and after it. Those could stop at 0.05 eV/Å, so either may be a shelf and no true minimum.", "top_above_the_reactants_eV": {"rev-vdW-DF2": 0.3, "r²SCAN+rVV10": 0.33, "optB88-vdW": 0.28, "RPBE": 0.25, "range": "0.08 eV, 28% of their mean size (0.05 eV without RPBE)"}, "reaction_energy_eV": {"rev-vdW-DF2": -0.43, "r²SCAN+rVV10": -0.48, "optB88-vdW": -0.43, "RPBE": -0.39, "range": "0.09 eV, 21% of their mean size (0.05 eV without RPBE)", "signs": "agree"}, "rates": {"about": "By transition-state theory, at kT/h over the highest in free energy of the top and the two sides, with no tunnelling, diffusion or count of equivalent paths. Where two fragments meet, a constant is per site, and is to be multiplied by both coverages. The adsorbate's atoms vibrate harmonically on a rigid slab, with imaginary modes and those under 50 cm⁻¹ raised to that, which understates the entropy of what is loosely bound.", "°C": [200, 300, 400], "forward": {"rev-vdW-DF2_zero_point_change_to_the_top_eV": -0.04, "rev-vdW-DF2_prefactor_over_the_top_at_300_°C_per_s": "7.8e+12", "log10_rate_constant_per_s": {"rev-vdW-DF2": [10.0, 10.6, 10.9], "r²SCAN+rVV10": [9.7, 10.3, 10.7], "optB88-vdW": [10.3, 10.8, 11.1], "RPBE": [10.6, 11.0, 11.3], "range": [0.9, 0.7, 0.6], "range_without_RPBE": [0.6, 0.5, 0.4]}}, "backward": {"rev-vdW-DF2_zero_point_change_to_the_top_eV": -0.03, "rev-vdW-DF2_prefactor_over_the_top_at_300_°C_per_s": "1.2e+13", "log10_rate_constant_per_s": {"rev-vdW-DF2": [5.6, 6.9, 7.9], "r²SCAN+rVV10": [4.6, 6.1, 7.2], "optB88-vdW": [5.8, 7.1, 8.0], "RPBE": [6.5, 7.7, 8.5], "range": [1.9, 1.6, 1.3], "range_without_RPBE": [1.2, 1.0, 0.8]}}}, "in_rev-vdW-DF2": {"apart": {"SiHN(CH3)2*": "N to 1 Si; Si to 2 Nb and 1 Si", "N(CH3)2*": "N to 1 Nb and 1 Si", "SiH*": "Si to 2 Nb and 2 Si"}, "along_the_path": {"before": {"eV_against_the_top_on_the_structures_mesh": -0.09, "parting_N5–Si10_Å": 2.01, "bonded": "N to 1 Si; Si to 2 Nb and 3 Si"}, "top": {"eV_against_the_top_on_the_structures_mesh": 0.0, "parting_N5–Si10_Å": 2.49, "bonded": "N to 1 Si; Si to 2 Nb and 2 Si"}, "after": {"eV_against_the_top_on_the_structures_mesh": -0.06, "parting_N5–Si10_Å": 3.11, "bonded": "N to 1 Si; Si to 2 Nb and 2 Si"}}, "at_the_top": {"bonds_to_the_slab_Å": {"N5–Si(s)": [1.81], "Si10–Nb(s)": [2.57, 2.63], "Si10–Si(s)": [2.65, 2.71]}, "own_bonds_Å": {"C1–N5": 1.46, "N5–C6": 1.47, "Si10–H11": 1.5}, "bader_charge_e": -0.75, "bader_charges_e": {"C1": 0.32, "N5": -1.38, "C6": 0.3, "Si10": 0.56}, "work_function_eV": {"clean": 4.98, "with_it": 4.5}, "d_band_centre_of_the_bonded_atoms_when_clean_eV": 0.62, "largest_move_of_a_slab_atom_Å": 0.12, "wavenumbers_cm-1": "92i 87 113 128 192 224 242 277 289 292 344 478 506 667 903 1023 1066 1117 1126 1215 1380 1403 1410 1427 1431 1446 2092 2889 2892 2950 2959 2972 3000", "structure_Å": "C1 0.00 0.00 2.19; H2 0.04 -0.95 1.63; H3 0.43 -0.17 3.19; H4 -1.06 0.29 2.30; N5 0.76 1.04 1.49; C6 0.76 2.29 2.26; H7 1.37 3.05 1.75; H8 1.17 2.11 3.26; H9 -0.27 2.68 2.36; Si10 3.19 0.82 0.96; H11 3.36 1.03 2.43; Si(s) 0.82 1.17 -0.32; Nb(s) 3.14 2.24 -1.19; Nb(s) 4.54 -0.68 -0.73; Si(s) 5.53 1.72 0.08"}}, "run_times": ["a search for a fragment's poses with the learned potential PET-MAD (98 atoms): 764 s on 16 vCPUs (AMD EPYC).", "a search for a step's saddles with the learned potential PET-MAD (98 atoms): 1,062 s on 16 vCPUs (AMD EPYC).", "rev-vdW-DF2 search for a saddle and its ends in our DFT code, with the learned potential PET-MAD choosing the steps, 2 runs (98 atoms): 438 to 539 s each on 16 vCPUs (AMD EPYC, Intel Xeon).", "rev-vdW-DF2 relaxation of a slab in our DFT code (87 atoms): 33 s on 16 vCPUs (AMD EPYC).", "rev-vdW-DF2 single point on a slab in our DFT code, with a search for lower electronic states, 3 runs (87 to 98 atoms): 16 to 230 s each on 16 vCPUs (AMD EPYC).", "r²SCAN+rVV10 single point on a slab in our DFT code, with a search for lower electronic states, 2 runs (87 to 98 atoms): 89 to 211 s each on 16 vCPUs (AMD EPYC).", "optB88-vdW single point on a slab in our DFT code, with a search for lower electronic states, 2 runs (87 to 98 atoms): 48 to 61 s each on 16 vCPUs (AMD EPYC).", "RPBE single point on a slab in our DFT code, with a search for lower electronic states, 2 runs (87 to 98 atoms): 24 to 44 s each on 16 vCPUs (AMD EPYC).", "searches for saddles and their ends with a learned potential, and not DFT (98 atoms): 20 s on one shared H100.", "rev-vdW-DF2 force constants of an adsorbate by finite differences in our DFT code, 2 runs (98 atoms): 438 to 1,476 s each on 16 vCPUs (AMD EPYC, Intel Xeon)."]}